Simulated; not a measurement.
{"formula": "SrAg2SiSe4", "space_group": "I222", "property": "Seebeck coefficient against doping and temperature", "of": {"carriers": "electrons"}, "method": {"name": "Boltzmann equation at a constant relaxation time, on HSE06's bands with spin–orbit coupling, as our own script fitted them to its levels and r²SCAN's", "program": "The DFT code and BoltzTraP2 26.3.1", "known_error": "In our tests on 16 doped crystals with gaps under 1 eV in r²SCAN, it missed 66 measured coefficients by 20 μV/K in the median, and nine in ten by under 70."}, "notes": ["BoltzTraP2 interpolated the bands from 175 k-points that symmetry leaves distinct, and misses further points near the edges by about 1 meV.", "Each mass is that of one parabolic band with as many electrons and the same conductivity or Seebeck coefficient.", "The values without an axis are for grains of all orientations side by side.", "While one sign of carrier conducts, the coefficient depends on how the relaxation time changes with energy, and not on its length. The second set of values has scattering in proportion to the density of states, which in doped crystals missed measurements by more, nearly always falling short, and sometimes had the wrong sign.", "Doping only moves the Fermi level in the static crystal's bands, which is crude at 10²¹ per cm³. Phonon drag and polarons are left out, and whether the crystal can be so doped or so heated isn't calculated.", "The remaining notes are on the crystal's structure and ground state.", "r²SCAN+rVV10 puts Cu's and Ag's filled d levels too high, so such a compound's gap is typically 0.6 to 1.1 eV too narrow, and can close."], "caution": "Some of these results are doubtful; see the notes after them.", "structure": {"cell": {"a": 7.057, "b": 7.105, "c": 7.842}, "sites": [["Ag", "4i", 0, 0, 0.3091], ["Sr", "2b", 0.5, 0, 0], ["Si", "2d", 0, 0.5, 0], ["Se", "8k", 0.1868, 0.3097, 0.1624]], "relaxed_in": "r²SCAN+rVV10", "starting_structure": "a calculated one, made by putting other elements into a structure from the Materials Project or the Crystallography Open Database and relaxing it with the learned potential PET-OMat"}, "values": {"net_doping_per_cm3": [1e+18, 1e+19, 1e+20, 1e+21], "seebeck_coefficient_microvolt_per_K": {"300 K": [-303, -128, -36, null], "600 K": [-395, -207, -77, null], "900 K": [-457, -267, -122, null]}, "seebeck_coefficient_with_scattering_by_density_of_states_microvolt_per_K": {"300 K": [-253, -89, -7, null], "600 K": [-340, -154, -17, null], "900 K": [-390, -199, -38, null]}, "seebeck_coefficient_by_axis_microvolt_per_K": {"a": {"300 K": [-304, -129, -37, null], "600 K": [-397, -209, -77, null], "900 K": [-459, -268, -121, null]}, "b": {"300 K": [-302, -127, -34, null], "600 K": [-392, -204, -73, null], "900 K": [-451, -262, -116, null]}, "c": {"300 K": [-303, -128, -36, null], "600 K": [-395, -206, -83, null], "900 K": [-460, -271, -133, null]}}, "conductivity_over_relaxation_time_1e18_per_ohm_m_s": {"300 K": [0.13, 1.2, 10, null], "600 K": [0.12, 1.2, 9.7, null], "900 K": [0.11, 1.1, 8.8, null]}, "conductivity_over_relaxation_time_by_axis_1e18_per_ohm_m_s": {"a": {"300 K": [0.19, 1.9, 16, null], "600 K": [0.18, 1.8, 15, null], "900 K": [0.17, 1.6, 14, null]}, "b": {"300 K": [0.11, 1.1, 8.3, null], "600 K": [0.1, 1.0, 7.9, null], "900 K": [0.094, 0.91, 7.2, null]}, "c": {"300 K": [0.079, 0.77, 6.1, null], "600 K": [0.074, 0.72, 5.9, null], "900 K": [0.068, 0.66, 5.6, null]}}, "undoped_seebeck_coefficient_microvolt_per_K": {"600 K": -175, "900 K": -111}, "undoped_seebeck_coefficient_with_scattering_by_density_of_states_microvolt_per_K": {"600 K": -428, "900 K": -277}, "undoped_seebeck_coefficient_by_axis_microvolt_per_K": {"a": {"600 K": -228, "900 K": -156}, "b": {"600 K": -55, "900 K": -12}, "c": {"600 K": -238, "900 K": -162}}, "undoped_conductivity_over_relaxation_time_1e18_per_ohm_m_s": {"600 K": 0.00019, "900 K": 0.0079}, "undoped_conductivity_over_relaxation_time_by_axis_1e18_per_ohm_m_s": {"a": {"600 K": 0.00028, "900 K": 0.012}, "b": {"600 K": 0.00018, "900 K": 0.0076}, "c": {"600 K": 0.00011, "900 K": 0.0046}}, "undoped_carriers_of_each_sign_per_cm3": {"600 K": 950000000000000.0, "900 K": 4.2e+16}, "fermi_level_above_the_conduction_band_bottom_eV": {"300 K": [-0.02, 0.06, 0.3, null], "600 K": [-0.11, 0.03, 0.28, null], "900 K": [-0.21, -0.02, 0.25, null]}, "conductivity_mass_in_electron_masses": {"300 K": [0.22, 0.23, 0.28, null], "600 K": [0.24, 0.24, 0.29, null], "900 K": [0.26, 0.26, 0.32, null]}, "seebeck_mass_in_electron_masses": {"300 K": [0.23, 0.23, 0.26, null], "600 K": [0.23, 0.24, 0.29, null], "900 K": [0.25, 0.26, 0.33, null]}, "highest_power_factor_over_relaxation_time_1e10_W_per_m_K2_s": {"300 K": 2.0, "600 K": 9.4, "900 K": 21}, "doping_at_that_power_factor_per_cm3": {"300 K": 9e+18, "600 K": 4e+20, "900 K": 5e+20}, "seebeck_coefficient_at_that_power_factor_microvolt_per_K": {"300 K": -136, "600 K": -61, "900 K": -89}, "with_a_coefficient_of_at_least_100_microvolt_per_K": {"highest_power_factor_over_relaxation_time_1e10_W_per_m_K2_s": {"600 K": 5.8, "900 K": 17}, "doping_at_that_power_factor_per_cm3": {"600 K": 3e+19, "900 K": 2e+20}, "seebeck_coefficient_at_that_power_factor_microvolt_per_K": {"600 K": -126, "900 K": -100}}, "gap_of_these_bands_eV": 0.97}, "ground_state": {"method": "r²SCAN+rVV10", "program": "dft", "energy_above_hull_meV_per_atom": 0, "magnetic_order": "none"}, "notes_on_the_results": {"notes": ["The bands are r²SCAN's, corrected by a fit to HSE06's own levels at 38 k-points. Near the edges the fit misses a point that is left out of it by about 1 meV, on average.", "The bands have a gap of 0.97 eV, against a gap of 0.54 eV in r²SCAN with spin–orbit coupling.", "Within 0.3 eV of their bottom, the conduction bands have minima at Γ (one valley).", "The undoped values hang on the gap, and the coefficient above all on the assumption that electrons and holes have the same relaxation time. At 600 and 900 K they hold only for a perfect crystal, since a real one's defects can outnumber so few carriers. At 300 K the gap is too wide for the sums to give them.", "A null Seebeck coefficient at one doping is where the Fermi level would lie over 0.5 eV beyond the gap, which wasn't calculated.", "The highest power factor is sought among the dopings of 10¹⁷ to 10²¹ per cm³ that give the coefficient the carriers' own sign, and leave the Fermi level within 0.5 eV of the gap. At 600 and 900 K it is still rising at one of those limits. At 600 and 900 K its coefficient is under 100 μV/K in size, so the carriers' own conduction of heat would leave a poor thermoelectric."]}, "run_times": {"this_property": ["r²SCAN single point, 2 runs (8 atoms): 8 s (4×4×4 k-mesh) and 16 s (192 k-points) on 4 vCPUs (AMD EPYC).", "r²SCAN single point with band energies, 2 runs (8 atoms, 108 k-points): 11 s (bands at 8 k-points) and 35 s (bands at 102 k-points) on 4 vCPUs (AMD EPYC).", "r²SCAN+SOC single point with band energies, 5 runs (8 atoms, 108 k-points): from 23 s (bands at 8 k-points) to 45 s (bands at 82 k-points) on 16 vCPUs (Intel Xeon), summing to 2.8 min.", "Gaussian-process model of a hybrid's correction to the bands, 3 runs: 1 s each on 4 vCPUs (AMD EPYC), summing to 3 s.", "HSE06+SOC single point with band energies, 2 runs (8 atoms, 3×3×3 k-mesh, light settings): 89 s (bands at 12 k-points) and 4.7 min (bands at 18 k-points) on 16 vCPUs.", "BoltzTraP2, band interpolation and Boltzmann transport (8 atoms, 4 bands, 175 irreducible k-points): 6 s on 4 vCPUs (AMD EPYC).", "BoltzTraP2, band interpolation and search for valleys (8 atoms, 4 bands, 175 irreducible k-points): 6 s on 4 vCPUs (AMD EPYC).", "Together these used 2.5 vCPU-hours."]}}